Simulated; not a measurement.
{"formula": "Ta5Mo", "space_group": "P2/m", "property": "Bader charges", "method": {"name": "r²SCAN, with Bader's analysis of the density", "program": "our DFT code", "known_error": "In our tests on over 100 crystals, our DFT code's and VASP's mean charges of an element differed by 0.01 e in the median, and by about 0.3 e at most, in perchlorates, where our DFT code's match a calculation with all the electrons."}, "notes": ["Sites are numbered by element in the order of the structure's list, and are given only where an element's atoms differ by 0.05 e or more.", "A Bader charge is not an oxidation state: in a salt it's usually smaller, and in an alloy it also counts how the atoms share the space.", "Our own script averages the atoms' charges, and gives any maximum of the density on a bond between two like atoms of a non-metal or metalloid to those atoms.", "Electrons between the atoms, as in an electride, count as an atom's unless the density has a maximum there.", "The values leave out spin–orbit coupling."], "caution": "The crystal's structure or ground state is in some doubt; see the notes after the results.", "values": {"mean_charges_e": {"Ta": 0.1, "Mo": -0.51}, "charges_of_unlike_sites_e": {"Ta1": -0.02, "Ta2": 0.16, "Ta3": 0.11}, "mean_basin_volumes_Å3": {"Ta": 17.5, "Mo": 18.2}}, "structure": {"cell": {"a": 2.868, "b": 4.604, "c": 7.996, "beta": 90.25}, "sites": [["Ta", "1a", 0, 0, 0], ["Ta", "2m", 0.3047, 0, 0.3375], ["Ta", "2n", 0.3222, 0.5, 0.8294], ["Mo", "1f", 0, 0.5, 0.5]], "relaxed_in": "r²SCAN", "starting_structure": "a calculated one from the Alexandria database"}, "ground_state": {"method": "r²SCAN", "program": "our DFT code", "energy_above_hull_meV_per_atom": 38, "magnetic_order": "none"}, "notes_on_the_results": {"notes": ["The remaining notes are on the crystal's structure and ground state.", "Another structure of this formula, one from Alexandria in space group P4/mmm, lies 21 meV per atom below the crystal."]}, "run_times": {"this_property": ["Our DFT code, r²SCAN single point with Bader charges (6 atoms, 792 k-points): 44 s on 4 vCPUs (Intel Xeon)."]}}